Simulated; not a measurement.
{"formula": "K2MnV2O7", "space_group": "P-42_1m", "property": "band gap", "method": {"name": "HSE06, without phonons or spin–orbit coupling", "program": "dft", "known_error": "In our tests on 44 magnetic insulators of 3d metals, HSE06 missed the measured gap, mostly an edge of absorption, by 0.7 eV on average, and was usually too wide."}, "notes": ["Excitations within a partly filled d shell can absorb light far below this gap.", "The remaining notes are on the crystal's structure and ground state.", "r²SCAN+U can choose the wrong magnetic order, or give one to a crystal that really has none."], "structure": {"cell": {"a": 8.607, "c": 5.527}, "sites": [["K", "4e", 0.1612, 0.6612, 0.4904], ["Mn", "2a", 0, 0, 0], ["V", "4e", 0.3597, 0.8597, 0.0566], ["O", "2c", 0, 0.5, 0.8401], ["O", "4e", 0.3549, 0.8549, 0.7582], ["O", "8f", 0.0877, 0.1852, 0.8215]], "relaxed_in": "r²SCAN+U (U = 1.7 eV on Mn and 1 eV on V)", "starting_structure": "a calculated one from the Materials Project"}, "values": {"band_gap_eV": 3.47, "gap_type": "direct", "valence_top_at": "R", "conduction_bottom_at": "R", "least_direct_gap_eV": 3.47, "sizes_of_the_largest_moments_within_atomic_spheres_μB": {"Mn": 4.03}}, "ground_state": {"method": "r²SCAN+U", "program": "dft", "energy_above_hull_meV_per_atom": 0, "band_gap_eV": 2.45, "magnetic_order": "antiferromagnetic"}, "notes_on_the_results": {"notes": ["The valence bands are as high at A, to within 0.01 eV."]}, "run_times": {"this_property": ["HSE06 single point (24 atoms, 16 k-points, spin-polarised): 38 s on 16 vCPUs (AMD EPYC)."]}}